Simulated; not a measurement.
{"material": "amorphous Be₂Y₂O₅ on GaN", "family": "amorphous insulators on GaN and silicon carbide", "design": {"channel": "GaN", "host": "Be", "guest": "Y", "share": 0.5, "nitrogen": 0}, "what": "band alignment of amorphous Be₂Y₂O₅ on GaN(0001)", "method": "The line-up is the mean of 10 stacks in r²SCAN, and the insulator's edges are the median of 6 vibrating cells in dielectric-dependent PBE0. All were quenched with the learned potential PET-MAD. The channel's edges are HSE06's, with spin–orbit coupling. The code is our DFT code, but for the channel's lattice and spin–orbit shift and the permittivity, which are VASP's. The interfaces are abrupt, with no interlayer. A stack has a gap if r²SCAN gives it over 0.3 eV at its one k-point. The others are averaged in, and the barriers are unsound if they are the majority. The optical permittivity is from r²SCAN in VASP.", "check_against_measurements": {"summary": "Barriers for holes were compared with 18 photoemission values from three groups, mostly of simple oxides on GaN. A change of insulator within one group's values was 0.63 eV off, against 1.03 eV for predicting no change, but among the metal oxides alone it was hardly better than predicting no change. Barriers for electrons failed the same check (1.6 eV off, no better than no change), and oxynitrides, the interface's own dipole and the other properties are unchecked.", "properties": {"barrier for holes": {"bar": "missed, with an error in a change of 0.63 eV, where 0.5 was allowed and predicting no change gives 1.03", "least_change_taken_as_resolved": "0.65 eV"}}, "failed": {"barrier for electrons": "an error in a change of 1.63 eV, against a bar of 0.50 and 1.60 for predicting no change"}}, "known_limit": "Against 12 measured cases on GaN and SiC, ten of this method's conduction edges were within about 0.8 eV, as often high as low. MgO's was about 3 eV too low, and that of an oxide of Al and Ti 1.5 eV too high. So a change in the barrier for electrons between insulators was no better than predicting none.", "caveats": ["By our own rule, a cell is partly crystallised if its cations' strongest Bragg peak is over half a perfect crystal's. Glassy ones have 0.15 to 0.4 of it, and some lie between.", "The hybrid's gaps of these glasses can miss those of real films by about 2 eV either way. Silica's is 9.9 eV against a measured 8.9 (Afanas'ev and Stesmans, 2000), and MgO's barriers on GaN are 2.3 eV for holes and 0.1 for electrons, against a measured 1.2 and 2.8 (Supardan and colleagues, 2019)."], "percent_of_stacks_with_a_gap": 100.0, "channel_gap_ev": 3.154, "values": {"electron_barrier_ev": 1.936, "hole_barrier_ev": 1.489, "insulator_gap_ev": 6.579, "density_g_cm3": 4.353, "optical_permittivity": 3.491}, "standard_errors_of_sampling": {"electron_barrier_ev": 0.099, "hole_barrier_ev": 0.074, "insulator_gap_ev": 0.082, "density_g_cm3": 0.024, "optical_permittivity": 0.014}, "partly_crystallised_but_counted_with_the_rest": {"stacks": "0 of 10", "cells_of_the_glass": "0 of 6"}, "definitions": "The barrier for holes is the channel's valence edge less the insulator's, and that for electrons is the insulator's conduction edge less the channel's. By our own rule, the glass's valence edge passes over one filled level for every 20 anions, which in oxides usually puts it 0.2 to 0.7 eV under the highest, and with nitrogen can put it further. Its conduction edge passes over up to as many empty levels that are spread over fewer than ten atoms.", "run_times": ["r²SCAN and HSE06 on the channel's crystal in our DFT code (4 atoms): 11 s on 16 vCPUs (Intel Xeon).", "melt, quench and vibrations of the glass with PET-MAD, 6 runs (117 atoms): 1,626 to 2,444 s each on 4 vCPUs (AMD EPYC).", "r²SCAN relaxation of the glass in our DFT code, 6 runs (117 atoms): 111 to 686 s each on 16 vCPUs (AMD EPYC, Intel Xeon).", "levels of the glass in our DFT code, once with HSE06 and twice with dielectric-dependent PBE0, 6 runs (117 atoms): 167 to 436 s each on 16 vCPUs (AMD EPYC, Intel Xeon).", "melt and quench of the insulator on the channel with PET-MAD, 10 runs (303 atoms): 709 to 1,813 s each on 16 vCPUs (AMD EPYC, Intel Xeon).", "r²SCAN relaxation of the stack in our DFT code, 10 runs (393 atoms): 286 to 1,005 s each on 16 vCPUs (AMD EPYC, Intel Xeon)."]}